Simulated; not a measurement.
{"formula": "Li4NiGeO6", "space_group": "C2", "property": "relaxed structure and formation energy", "method": {"name": "r²SCAN+U (U = 2.4 eV on Ni)", "program": "dft", "known_error": "On oxides and halides with a U in our tests, it missed measured formation enthalpies by 0.03 eV per atom and volumes by 1% on average. Its competing phases and elements may have used any of our builds. Put on one zero, their energies agreed within 0.13 meV per atom in nine of ten, but about one magnetic run in fifty ended in another state."}, "notes": ["A learned potential took the relaxation's first steps, and DFT finished it. No distortion of lower symmetry was looked for, except any that an order of spins or orbitals brings, so the crystal may be unstable against one.", "The hull is built from a list of measured and predicted phases of these elements, in the same method. Most of those were relaxed by a learned potential and then loosely by DFT, which in a few left the potential's cell as it was.", "The energies of the metals with a U, and of O₂, F₂ and Cl₂, each have a shift that is fitted to measured formation enthalpies.", "A label such as Li1 counts that element's sites, in the structure's order.", "The formation energy is relative to bcc Li, Ni's fitted energy, diamond Ge and O₂'s fitted energy.", "Our list of phases has no other structure of this formula, so none was compared.", "In a compound of low-spin Fe, Co or Ni without moments, the gap in r²SCAN+U can be too wide as well as too narrow."], "values": {"formation_energy_eV_per_atom": -1.914, "energy_above_hull_meV_per_atom": 0, "band_gap_eV": 1.98, "gap_is_direct": false, "least_direct_gap_eV": 2.3, "density_g_per_cm3": 4.34, "volume_Å3_per_atom": 8.14, "magnetic_order": "none", "dimensions_of_bonding": 3, "is_polar": true, "nearest_neighbours_Å": {"Ni–O": 1.87, "Ge–O": 1.89, "Li–O": 1.99}, "neighbours": {"Li1, Li2 and Li3": "6 O at 1.99 to 2.24 Å [LiO₆ octahedron, uneven bonds, angles 80 to 101°]", "Li4": "6 O (4 at 2.05 and 2 at 2.06 Å) [LiO₆ octahedron, angles 83 to 96°]", "Ni": "6 O (2 at 1.87, 2 at 1.88 and 2 at 1.89 Å) [NiO₆ octahedron, angles 84 to 93°]", "Ge": "6 O (2 at 1.89 and 4 at 1.90 Å) [GeO₆ octahedron, angles 83 to 93°]", "O1, O2 and O3": "1 Ni at 1.87 to 1.89 Å, 1 Ge at 1.89 to 1.90 Å and 4 Li at 1.99 to 2.24 Å"}, "shortest_distances_of_other_pairs_Å": {"Li–Li": 2.72, "Li–Ni": 2.81, "Ni–Ge": 2.82, "Li–Ge": 2.82}, "lowest_mixture_of_other_formulas": [{"formula": "Li2NiO3", "space_group": "C2/m", "share_of_atoms": 0.5, "formation_energy_eV_per_atom": -1.604, "structure_is_from": "the Materials Project"}, {"formula": "Li2GeO3", "space_group": "C2/c", "share_of_atoms": 0.5, "formation_energy_eV_per_atom": -2.207, "structure_is_by_analogy": true}], "energy_above_that_mixture_meV_per_atom": -8}, "structure": {"cell": {"a": 4.889, "b": 8.469, "c": 4.992, "beta": 109.14}, "sites": [["Li", "2a", 0, 0, 0], ["Li", "2a", 0, 0.3229, 0], ["Li", "2a", 0, 0.644, 0], ["Li", "2b", 0, 0.1589, 0.5], ["Ni", "2b", 0, 0.4916, 0.5], ["Ge", "2b", 0, 0.8253, 0.5], ["O", "4c", 0.2152, 0.6577, 0.7251], ["O", "4c", 0.2444, 0.4794, 0.2782], ["O", "4c", 0.2479, 0.8394, 0.2779]], "relaxed_in": "r²SCAN+U (U = 2.4 eV on Ni)", "before_relaxation": {"source": "a calculated one from the Open Quantum Materials Database", "space_group": "C2", "cell": {"a": 4.892, "b": 8.473, "c": 4.991, "beta": 109.31}, "sites": [["Li", "2a", 0, 0, 0], ["Li", "2a", 0, 0.3208, 0], ["Li", "2a", 0, 0.6445, 0], ["Li", "2b", 0, 0.1571, 0.5], ["Ni", "2b", 0, 0.4899, 0.5], ["Ge", "2b", 0, 0.8234, 0.5], ["O", "4c", 0.2173, 0.6551, 0.7275], ["O", "4c", 0.2423, 0.4787, 0.2769], ["O", "4c", 0.2487, 0.8377, 0.2752]]}}, "notes_on_the_results": {"notes": ["Through their 6 O, Li1 to Li3 each share edges with 8 Li, 2 Ni and 2 Ge, and corners with 2 Li (Li–O–Li 170 to 171°), 2 Ni and 2 Ge. Through its 6 O, Li4 shares edges with 6 Li, 3 Ni and 3 Ge, and corners with 6 Li (Li–O–Li 170 to 171°). Through its 6 O, Ni shares edges with 9 Li and 3 Ge, and corners with 6 Li. Through its 6 O, Ge shares edges with 9 Li and 3 Ni, and corners with 6 Li.", "The Li₂GeO₃ in the mixture lies 5 meV per atom below a measured form, which is in space group Cmc2_1 (COD 8103600).", "No moments survive from a start with parallel spins.", "Occupations of the d shells' natural orbitals, out of 1 for each spin, with U = 2.4 eV on Ni: Ni, 1.00 × 3, 0.53 × 2 in both spins.", "The band gap is indirect, from the zone-boundary point k = (0, 1, 0) to the zone-boundary point k = (0, 1, 0.5). The least direct gap lies at a point near k = (0.21, 1, −0.23). Here k is in the reciprocal axes of the conventional cell."]}, "run_times": {"relaxation_and_ground_state": ["The learned potential PET-OMat, first guess at the structure, which DFT may not use (12 atoms): 11 s on 4 vCPUs (Intel Xeon).", "r²SCAN+U single point, 3 runs (12 atoms): from 15 s (100 k-points, spin-polarised) to 30 s (448 k-points) on 4 vCPUs (Intel Xeon), summing to 70 s.", "r²SCAN+U relaxation (12 atoms, 100 k-points, 6 steps): 21 s on 4 vCPUs (Intel Xeon).", "r²SCAN+U single point with band energies, 2 runs (12 atoms, 448 k-points): 11 s (bands at 43 k-points) and 18 s (bands at 194 k-points) on 16 vCPUs (Intel Xeon).", "Together these used 15 vCPU-minutes."]}}